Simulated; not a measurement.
{"formula": "PdSn2", "space_group": "I4_1/acd", "property": "relaxed structure and ground state", "method": {"name": "RPBE", "program": "dft", "in_general": "The crystal is relaxed with density functional theory in a plane-wave PAW code, using RPBE, a GGA functional, with spin. DFT starts from a learned potential's guess (PET-MAD or PET-OMat) where that lies near the starting structure, and from the starting structure too where the guess goes far. A few collinear magnetic orders are tried wherever a moment survives, and the relaxation keeps the starting symmetry unless such an order lowers it. All this is at 0 K, for perfectly ordered crystals, without zero-point energy, spin–orbit coupling, a Hubbard U or long-range dispersion forces."}, "values": {"volume_Å3_per_atom": 23.12, "density_g_per_cm3": 8.23, "formation_energy_eV_per_atom": -0.345, "band_gap_eV": 0.0, "magnetic_order": "none"}, "structure": {"origin_choice": 2, "cell": {"a": 6.652, "c": 25.072}, "sites": [["Pd", "16d", 0, 0.25, 0.3166], ["Sn", "16e", 0.2473, 0, 0.25], ["Sn", "16f", 0.159, 0.409, 0.125]], "relaxed_in": "RPBE", "starting_structure": "a measured one from the Crystallography Open Database", "before_relaxation": {"space_group": "I4_1/acd", "origin_choice": 2, "cell": {"a": 6.491, "c": 24.353}, "sites": [["Pd", "16d", 0, 0.25, 0.3167], ["Sn", "16e", 0.2474, 0, 0.25], ["Sn", "16f", 0.1578, 0.4078, 0.125]]}}, "measured": ["Measured at an unlisted temperature: a = 6.491 Å and c = 24.353 Å (Solid State Sciences 6, 147, 2004; COD 1536200). The relaxed volume is 8.1% larger. In the measured cell, the relaxed fractional coordinates put every atom within 0.02 Å of its measured place."], "notes_on_the_results": {"notes": ["Relaxed PdSn₂: space group I4_1/acd, 24 atoms in the primitive cell, 23.12 Å³ per atom, 8.23 g/cm³", "Neighbours: Pd has 8 Sn (2 at 2.87 and 6 at 2.90 Å) and 1 Pd at 2.93 Å. Sn1 has 4 Pd (2 at 2.87 and 2 at 2.90 Å) and 6 Sn (2 at 3.25 and 4 at 3.33 Å). Sn2 has 4 Pd at 2.90 Å and 3 Sn (1 at 2.99 and 2 at 3.25 Å).", "Formation energy: −0.345 eV per atom, from fcc Pd (space group Fm-3m, ferromagnetic in RPBE, unlike the real metal) and grey Sn (space group Fd-3m).", "Magnetism: no moments. No lower state came from starting with parallel spins.", "Band gap (RPBE): none, so it is a metal. The density of states at the Fermi level, averaged over about 0.1 eV, is 0.39 per eV per atom."]}, "run_times": {"this_calculation": ["The learned potential PET-MAD, first guess at the structure, which DFT may not use (24 atoms): 11 s on 4 vCPUs (AMD EPYC).", "RPBE single point, 4 runs (24 atoms): from 18 s (64 k-points, light settings) to 32 s (64 k-points, spin-polarised, light settings) on 4 vCPUs (AMD EPYC), summing to 1.8 min.", "RPBE single point (24 atoms, 243 k-points): 11 s on 16 vCPUs (AMD EPYC).", "RPBE relaxation (24 atoms, 72 k-points, 6 steps): 22 s on 16 vCPUs (AMD EPYC).", "RPBE single point with band energies (24 atoms, 100 k-points, bands at 58 k-points): 23 s on 16 vCPUs (AMD EPYC).", "Together these used 23 vCPU-minutes."]}}